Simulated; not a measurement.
{"formula": "InGaTeSe", "space_group": "P3m1", "property": "infrared spectrum", "method": {"name": "r²SCAN+rVV10, from the harmonic vibrations at Γ and the Born charges, with the response to a field in r²SCAN", "program": "dft", "known_error": "In our tests of r²SCAN on 200 measured infrared and Raman lines of 41 crystals, half of the frequencies were within 1.6% and nine in ten within 7%, soft ones worst, but no intensity was compared with a measurement."}, "notes": ["By symmetry, the optical modes are 3A1 + 3E, seen in both Raman and infrared spectra.", "Only a few kinds of bond are examined in naming a mode's motion, so it may also stretch others.", "The lines are at their harmonic, transverse frequencies. Stability away from Γ wasn't calculated. Intensities are areas, averaged over directions and for a mole of the formula as it's written. A relative one has the largest as 100. Brackets give the direction of the field that is absorbed. Only the main shares of the kinetic energy are given.", "The values leave out spin–orbit coupling."], "caution": "The crystal's structure or ground state is in some doubt; see the notes after the results.", "values": {"infrared_active_lines": 6, "strongest_line_cm-1": 174, "its_intensity_km_per_mol": 396, "total_intensity_km_per_mol": 549, "highest_polar_longitudinal_frequency_cm-1": 252, "lines": [{"frequency_cm-1": 44, "symmetry": "E (⊥ c)", "relative_intensity": 0, "raman_active": true, "kinetic_energy": "Ga 31%, Se 31%, Te 19%"}, {"frequency_cm-1": 108, "symmetry": "A1 (∥ c)", "relative_intensity": 0, "raman_active": true, "kinetic_energy": "Se 50%, Te 36%"}, {"frequency_cm-1": 152, "symmetry": "E (⊥ c)", "relative_intensity": 32, "raman_active": true, "kinetic_energy": "In 51%, Te 48%"}, {"frequency_cm-1": 174, "symmetry": "E (⊥ c)", "relative_intensity": 100, "raman_active": true, "kinetic_energy": "Ga 51%, Se 49%", "motion": "stretches Ga–Se"}, {"frequency_cm-1": 185, "symmetry": "A1 (∥ c)", "relative_intensity": 6, "raman_active": true, "kinetic_energy": "In 41%, Te 28%, Se 19%"}, {"frequency_cm-1": 252, "symmetry": "A1 (∥ c)", "relative_intensity": 0, "raman_active": true, "kinetic_energy": "Ga 59%, In 26%"}]}, "structure": {"cell": {"a": 4.052, "c": 8.402}, "sites": [["In", "1a", 0, 0, 0], ["Ga", "1a", 0, 0, 0.3099], ["Te", "1b", "1/3", "2/3", 0.8202], ["Se", "1c", "2/3", "1/3", 0.4328]], "relaxed_in": "r²SCAN+rVV10", "starting_structure": "a calculated one from the Alexandria database"}, "ground_state": {"method": "r²SCAN+rVV10", "program": "dft", "energy_above_hull_meV_per_atom": 97, "magnetic_order": "none"}, "notes_on_the_results": {"notes": ["The Born charges, as means over directions and each element's atoms, are 1.86 for In, 1.91 for Ga, −1.73 for Te and −2.03 for Se. A line's dipole needn't follow from the mean Born charges, since their principal values run from 0.99 to 2.29 for In, from 0.61 to 2.55 for Ga, from −2.12 to −0.94 for Te and from −2.72 to −0.66 for Se.", "The remaining notes are on the crystal's structure and ground state.", "In r²SCAN+rVV10, a gap as narrow as this crystal's is often half the real one, or less."]}, "run_times": {"this_property": ["r²SCAN+rVV10 finite-difference Γ-point phonons with their ground state (4 atoms, 405 k-points): 38 s on 16 vCPUs (Intel Xeon).", "r²SCAN DFPT permittivity and Born charges with their ground state (4 atoms, 405 k-points, 700-point k-mesh for the density and further k-points of its own for the field's response): 45 s on 16 vCPUs (Intel Xeon).", "Together these used 22 vCPU-minutes."]}}